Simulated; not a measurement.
{"formula": "Pb4O2SBr2", "space_group": "C2/m", "property": "electric field gradients and quadrupole couplings", "method": {"name": "r²SCAN+rVV10", "program": "dft", "known_error": "In our tests on 74 crystals, 83 quadrupole couplings of various elements lay typically 10% from the measured ones, and within 25% four times in five, though small ones can be far off."}, "notes": ["The gradients are for atoms at rest. Vzz is the tensor's principal value of largest size. A coupling is the size of eQVzz/h, for the isotope's tabulated quadrupole moment Q (Stone, IAEA, INDC(NDS)-0833, 2021). A site's number counts its element's sites in the structure's order.", "Spin–orbit coupling is left out, which can move the gradients at and beside Pb. In our tests it moved some heavy elements' by next to nothing, and Bi's in Bi₂Se₃ by over half.", "We haven't compared a gradient at Pb1 and Pb2 with measurement, so the known error doesn't cover it.", "The remaining notes are on the crystal's structure and ground state.", "The gap in r²SCAN+rVV10 is typically 20 to 30% too narrow, by our tests.", "With spin–orbit coupling a gap in r²SCAN+rVV10 is usually too narrow, so it needn't be nearer the real one than the gap without."], "structure": {"cell": {"a": 15.746, "b": 4.001, "c": 7.591, "beta": 108.3}, "sites": [["Pb", "4i", 0.2102, 0, 0.1627], ["Pb", "4i", 0.4614, 0, 0.2306], ["O", "4i", 0.323, 0, 0.0249], ["S", "2a", 0, 0, 0], ["Br", "4i", 0.134, 0, 0.5638]], "relaxed_in": "r²SCAN+rVV10", "starting_structure": "a calculated one from the Alexandria database"}, "values": {"sites": {"Pb1": {"Vzz_1e21_V_per_m2": -23.3, "asymmetry": 0.57}, "Pb2": {"Vzz_1e21_V_per_m2": -29.9, "asymmetry": 0.07}, "O": {"Vzz_1e21_V_per_m2": 1.66, "asymmetry": 0.69, "isotope": "17O", "quadrupole_coupling_size_MHz": 1.03, "highest_NQR_line_MHz": 0.286}, "S": {"Vzz_1e21_V_per_m2": -6.15, "asymmetry": 0.14, "isotope": "33S", "quadrupole_coupling_size_MHz": 10.3, "highest_NQR_line_MHz": 5.18}, "Br": {"Vzz_1e21_V_per_m2": 3.42, "asymmetry": 0.39, "Vzz_axis": "at 39° to its shortest bond (to Pb)", "isotope": "79Br", "quadrupole_coupling_size_MHz": 25.5, "highest_NQR_line_MHz": 13.1}}}, "ground_state": {"method": "r²SCAN+rVV10", "program": "dft", "energy_above_hull_meV_per_atom": 5, "magnetic_order": "none"}, "notes_on_the_results": {"notes": ["By Löwdin's projections, Br's p orbital along the axis of Vzz holds 1.79 electrons, and the two across it 1.82 each on average. These counts move charge from anions to cations, so they compare only between sites with like neighbours, and to about 0.03 electron. In our tests an imbalance of under 0.2 electron followed the gradient poorly."]}, "run_times": {"this_property": ["r²SCAN+rVV10 single point with electric field gradients (9 atoms, 160 k-points): 28 s on 4 vCPUs (Intel Xeon).", "r²SCAN+rVV10 single point (9 atoms, 160 k-points): 30 s on 4 vCPUs (Intel Xeon).", "Together these used 3.9 vCPU-minutes."]}}